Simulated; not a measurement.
{"formula": "PbSe", "space_group": "Fm-3m", "property": "surface energy and band edges", "of": {"face": "(2 1 0)", "termination": "PbSe, with PbSe at 1.37 Å beneath it as cut"}, "method": {"name": "r²SCAN+rVV10 on a slab, with HSE06 for the band edges that are marked so", "program": "dft", "known_error": "In our tests on ten faces, ionisation energies were on average 0.4 eV off in HSE06 and 0.8 in r²SCAN, and up to 1.1 and 1.7 too low (MgO), and seven faces' affinities 0.3 and 0.4 eV off on average, and up to 0.9 and 1.2; the surface energy is untested."}, "notes": ["The cut breaks 14.2 Pb–Se (3.07 Å) bonds per nm², for the two new faces together.", "The slab is bare and stoichiometric. A learned potential (PET-OMat) chose its cut and starting positions, from which r²SCAN+rVV10 relaxed it, with its middle held. A reconstruction may have been missed.", "The remaining notes are on the crystal's structure and ground state.", "Without spin–orbit coupling, the gap in r²SCAN+rVV10 of a compound of Pb, Bi or Po can be far wider than the real one, as it is in PbTe and Bi₂Te₃.", "With spin–orbit coupling a gap in r²SCAN+rVV10 is usually too narrow, so it needn't be nearer the real one than the gap without."], "caution": "Some of these results are doubtful; see the notes after them.", "values": {"surface_energy_J_per_m2": 0.46, "ionisation_energy_eV": 4.51, "electron_affinity_eV": 3.95, "ionisation_energy_hse06_eV": 4.58, "electron_affinity_hse06_eV": 3.85, "gap_at_face_eV": 0.56, "tensile_surface_stress_averaged_over_directions_N_per_m": 0.0, "outer_atoms_move_out_from_slab_middle_A": {"Se": -0.12, "Pb": -0.24}}, "measured": ["Measured on PbSe (Fm-3m): electron affinity 4.2 eV."], "structure": {"cell": {"a": 6.14}, "sites": [["Pb", "4a", 0, 0, 0], ["Se", "4b", 0.5, 0.5, 0.5]], "relaxed_in": "r²SCAN+rVV10", "starting_structure": "a calculated one from the Materials Project", "slab": {"atoms": 30, "thickness_A": 20.6, "surface_cell": {"a": 6.14, "b": 7.52, "gamma": 114.1}}}, "ground_state": {"method": "r²SCAN+rVV10", "program": "dft", "energy_above_hull_meV_per_atom": 0, "magnetic_order": "none"}, "notes_on_the_results": {"notes": ["The values leave out spin–orbit coupling, which takes the crystal's gap from 0.56 to 0.00 eV, and can move both band edges. If it inverts the bands, the real face may have states that cross the gap.", "Another cut of this face gives 0.49 J/m².", "The remaining notes are on the crystal's structure and ground state.", "The crystal's relaxation began in space group Pnma with 8 atoms in the primitive cell, and ended within 0.03 Å of the higher symmetry of space group Fm-3m.", "An estimate puts this formula's other structure higher. It rests on a stored DFT result in the DFT code's r²SCAN+rVV10."]}, "run_times": {"this_property": ["The learned potential PET-OMat, first guess at the structure, which DFT may not use (2 atoms): 8 s on 4 vCPUs (AMD EPYC).", "The learned potential PET-OMat, screening and relaxations of candidate slabs, 3 runs (at most 128 atoms): from 24 s (1 face) to 69 s (8 faces) on 16 vCPUs (AMD EPYC), summing to 2.1 min.", "r²SCAN+rVV10 relaxation in a fixed cell (10 atoms, 36 k-points, cell with vacuum, 4 steps): 13 s on 4 vCPUs (AMD EPYC).", "r²SCAN+rVV10 relaxation in a fixed cell, 7 runs (cell with vacuum): from 12 s (14 atoms, 36 k-points, 4 steps) to 84 s (60 atoms, 8 k-points, 4 steps) on 16 vCPUs, summing to 3.8 min.", "r²SCAN+rVV10 single point, 9 runs: from 6 s (2 atoms, 539 k-points) to 27 s (4 atoms, 375 k-points) on 4 vCPUs (AMD EPYC), summing to 2.1 min.", "r²SCAN+rVV10 single point, 7 runs (cell with vacuum): from 9 s (22 atoms, 25 k-points) to 52 s (60 atoms, 15 k-points) on 16 vCPUs (AMD EPYC), summing to 2.5 min.", "r²SCAN+rVV10 single point with band energies, 4 runs (cell with vacuum): from 22 s (14 atoms, 49 k-points, bands at 23 k-points) to 86 s (60 atoms, 15 k-points, bands at 14 k-points) on 16 vCPUs (AMD EPYC), summing to 2.8 min.", "r²SCAN+rVV10 single point with band energies, 2 runs (2 atoms, bands at 1 k-point): 3 s (6×6×6 k-mesh) and 4 s (7×7×7 k-mesh) on 4 vCPUs (AMD EPYC).", "HSE06 single point (2 atoms, 6×6×6 k-mesh): 6 s on 16 vCPUs (AMD EPYC).", "HSE06 single point, 3 runs (cell with vacuum): from 29 s (10 atoms, 16 k-points) to 5.7 min (22 atoms, 9 k-points) on 16 vCPUs (AMD EPYC), summing to 10 min.", "HSE06 single point (44 atoms, 6 k-points, cell with vacuum): 43 min on 32 vCPUs (AMD EPYC).", "Together these used 29 vCPU-hours.", "These runs were for 4 cuts of its faces together."]}}